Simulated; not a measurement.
{"formula": "As5Se8", "space_group": "F-43m", "property": "electric field gradients and quadrupole couplings", "method": {"name": "r²SCAN+rVV10", "program": "dft", "known_error": "In our tests on 74 crystals, 83 quadrupole couplings of various elements lay typically 10% from the measured ones, and within 25% four times in five, though small ones can be far off."}, "notes": ["The gradients are for atoms at rest. Vzz is the tensor's principal value of largest size. A coupling is the size of eQVzz/h, for the isotope's tabulated quadrupole moment Q (Stone, IAEA, INDC(NDS)-0833, 2021). A site's number counts its element's sites in the structure's order."], "caution": "Some of these results are doubtful; see the notes after them.", "structure": {"cell": {"a": 11.023}, "sites": [["As", "4a", 0, 0, 0], ["As", "16e", 0.3859, 0.3859, 0.3859], ["Se", "16e", 0.1272, 0.1272, 0.1272], ["Se", "16e", 0.619, 0.619, 0.619]], "relaxed_in": "r²SCAN+rVV10", "starting_structure": "a calculated one from the Alexandria database"}, "values": {"sites": {"As1": {"Vzz_1e21_V_per_m2": 0.0}, "As2": {"Vzz_1e21_V_per_m2": -3.74, "asymmetry": 0.0, "Vzz_axis": "along ⟨111⟩", "isotope": "75As", "quadrupole_coupling_size_MHz": 28.1, "highest_NQR_line_MHz": 14.0}, "Se1": {"Vzz_1e21_V_per_m2": 35.0, "asymmetry": 0.0}, "Se2": {"Vzz_1e21_V_per_m2": -1.33, "asymmetry": 0.0}}}, "ground_state": {"method": "r²SCAN+rVV10", "program": "dft", "energy_above_hull_meV_per_atom": 92, "magnetic_order": "none"}, "notes_on_the_results": {"notes": ["By Löwdin's projections, As2's p orbital along the axis of Vzz holds 0.95 electrons, and the two across it 0.88 each on average. These counts move charge from anions to cations, so they compare only between sites with like neighbours, and to about 0.03 electron. In our tests an imbalance of under 0.2 electron followed the gradient poorly.", "At Se1 and Se2, a coarser mesh of k-points may change the gradient by up to a quarter, or by 0.04 × 10²¹ V/m² where it is small."]}, "run_times": {"this_property": ["r²SCAN+rVV10 single point with electric field gradients (13 atoms, 8×8×8 k-mesh): 12 s on 16 vCPUs (AMD EPYC).", "r²SCAN+rVV10 single point with electric field gradients (13 atoms, 7×7×7 k-mesh): 36 s on 4 vCPUs (AMD EPYC).", "r²SCAN+rVV10 single point (13 atoms, 7×7×7 k-mesh): 39 s on 4 vCPUs (AMD EPYC).", "Together these used 8.2 vCPU-minutes."]}}